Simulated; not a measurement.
{"formula": "Mg2Pd4InSn", "space_group": "R-3m", "property": "orbital make-up of the electronic states", "method": {"name": "r²SCAN, with Löwdin's projections of the states", "program": "our DFT code", "known_error": "In our tests on 61 crystals, our DFT code and VASP agreed within 0.05 eV on a centre and 1 point on a share nine times in ten, but another choice of orbitals often changes a share by 10 to 60% of itself, and typically moves a centre by 0.1 eV, or by 0.3 for an early metal's d and 0.7 for a metal's p."}, "notes": ["Our DFT code projects the states on free atoms' orbitals, made orthogonal by Löwdin's method, and our own script averages over energy, so counts and shares are approximate.", "A shell's centre is the mean energy of the middle 80% of its filled states, over all its element's atoms, and its marks are the means around their 10% and 90% points. Its count includes its share of the bonds, so a formally empty shell has one too.", "Energies are from the Fermi level, and states are counted down to −12 eV, or −17 for In 5s, In 5p, Sn 5s and Sn 5p. A shell may have gaps between its marks, so its centre is a mean and needn't be a level. Weight in a distant band can pull a mark far out, and the centre too.", "Densities of states are of both spins, and are converged to about 5%, except beside narrow peaks and in dips. Those at the Fermi level are averaged over about 0.1 eV, so beside a steep edge they take in its tail.", "The rest of the states lies in shells that aren't named, such as most elements' outer s, or in no orbital, as between the atoms. Most metals' empty p shells aren't projected on, so their neighbours' counts and shares take in part of that weight.", "These states are calculated without spin–orbit coupling, which would split In 5p and Sn 5p."], "structure": {"cell": {"a": 4.552, "c": 22.274}, "sites": [["Mg", "6c", 0, 0, 0.2508], ["Pd", "6c", 0, 0, 0.1258], ["Pd", "6c", 0, 0, 0.3756], ["In", "3a", 0, 0, 0], ["Sn", "3b", 0, 0, 0.5]], "relaxed_in": "r²SCAN", "starting_structure": "a calculated one from the Alexandria database"}, "values": {"filled_shells": {"Pd 4d": {"electrons_per_atom": 9.5, "centre_eV": -3.31, "lower_mark_eV": -4.7, "upper_mark_eV": -2.0}, "In 5s": {"electrons_per_atom": 1.2, "centre_eV": -6.48, "lower_mark_eV": -8.0, "upper_mark_eV": -1.8}, "In 5p": {"electrons_per_atom": 2.6, "centre_eV": -3.32, "lower_mark_eV": -5.8, "upper_mark_eV": -0.5}, "Sn 5s": {"electrons_per_atom": 1.4, "centre_eV": -8.29, "lower_mark_eV": -9.7, "upper_mark_eV": -2.6}, "Sn 5p": {"electrons_per_atom": 3.1, "centre_eV": -3.64, "lower_mark_eV": -5.9, "upper_mark_eV": -0.5}}, "states_at_the_fermi_level_per_eV_per_atom": 0.32, "mean_states_per_eV_per_atom_in_ranges_from_the_fermi_level": {"−1.5 to 0 eV": 0.37, "−0.3 to 0 eV": 0.34, "0 to 0.3 eV": 0.31, "0 to 1.5 eV": 0.27}, "shares_at_the_fermi_level_percent": {"Pd 4d": 33, "In 5p": 20, "Sn 5p": 20, "Sn 5s": 3, "In 5s": 3, "the rest": 21}, "states_at_the_fermi_level_per_eV_per_atom_of_its_element": {"Pd 4d": 0.21, "In 5s": 0.079, "In 5p": 0.51, "Sn 5s": 0.084, "Sn 5p": 0.51}}, "ground_state": {"method": "r²SCAN", "program": "our DFT code", "energy_above_hull_meV_per_atom": 0, "magnetic_order": "none"}, "notes_on_the_results": {"notes": ["Within 1.5 eV of the Fermi level the density of states, per eV and atom and averaged over about 0.1 eV, is highest (0.63) at −0.85 eV. It stays above half of that from −1.03 to −0.08 eV. Within 1.5 eV of the Fermi level it is lowest (0.17) at −1.35 eV."]}, "run_times": {"this_property": ["Our DFT code, r²SCAN single point with density of states (8 atoms, 9×9×9 k-mesh, 17×17×17 k-mesh for the density of states): 21 s on 16 vCPUs (AMD EPYC)."]}}